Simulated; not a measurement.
{"formula": "C9H4N3OSTl", "space_group": "P2_1/c", "property": "Bader charges", "method": {"name": "r²SCAN+rVV10, with Bader's analysis of the density", "program": "our DFT code", "known_error": "In our tests on over 100 crystals, our DFT code's and VASP's mean charges of an element differed by 0.01 e in the median, and by about 0.3 e at most, in perchlorates, where our DFT code's match a calculation with all the electrons."}, "notes": ["Sites are numbered by element in the order of the structure's list, and are given only where an element's atoms differ by 0.05 e or more.", "A Bader charge is not an oxidation state: in a salt it's usually smaller, and in an alloy it also counts how the atoms share the space.", "Our own script averages the atoms' charges, and gives any maximum of the density on a bond between two like atoms of a non-metal or metalloid to those atoms.", "The values leave out spin–orbit coupling.", "The remaining notes are on the crystal's structure and ground state.", "The gap in r²SCAN+rVV10 is typically 20 to 30% too narrow, by our tests."], "structure": {"cell": {"a": 14.817, "b": 4.201, "c": 15.276, "beta": 88.3}, "sites": [["Tl", "4e", 0.0962, 0.1925, 0.0961], ["C", "4e", 0.0891, 0.0544, 0.3288], ["C", "4e", 0.1546, 0.6732, 0.8518], ["C", "4e", 0.2224, 0.7155, 0.2899], ["C", "4e", 0.2932, 0.61, 0.164], ["C", "4e", 0.3105, 0.6033, 0.0736], ["C", "4e", 0.3505, 0.0586, 0.7199], ["C", "4e", 0.384, 0.0686, 0.5412], ["C", "4e", 0.4243, 0.2307, 0.6873], ["C", "4e", 0.4406, 0.233, 0.5974], ["O", "4e", 0.083, 0.7275, 0.9817], ["N", "4e", 0.0325, 0.2408, 0.3196], ["N", "4e", 0.1498, 0.6926, 0.4302], ["N", "4e", 0.2219, 0.736, 0.7057], ["H", "4e", 0.2673, 0.7336, 0.03], ["H", "4e", 0.3979, 0.0754, 0.4712], ["H", "4e", 0.4671, 0.1376, 0.2308], ["H", "4e", 0.4974, 0.1327, 0.0706], ["S", "4e", 0.3118, 0.0176, 0.8275]], "relaxed_in": "r²SCAN+rVV10", "starting_structure": "a measured one from the Crystallography Open Database"}, "values": {"mean_charges_e": {"Tl": 0.82, "C": 0.26, "O": -0.65, "N": -0.99, "H": 0.06, "S": 0.22}, "charges_of_unlike_sites_e": {"C1": 0.95, "C2": 0.69, "C3": 0.56, "C4": 0.46, "C5": -0.03, "C6": -0.23, "C7": -0.03, "C8": -0.01, "C9": -0.03, "N1": -1.28, "N2": -0.42, "N3": -1.28}, "mean_basin_volumes_Å3": {"Tl": 30.0, "C": 10.0, "O": 13.9, "N": 15.8, "H": 6.9, "S": 27.5}}, "ground_state": {"method": "r²SCAN+rVV10", "program": "our DFT code", "energy_above_hull_meV_per_atom": 364, "magnetic_order": "none"}, "run_times": {"this_property": ["Our DFT code, r²SCAN+rVV10 single point with Bader charges (76 atoms, 40 k-points): 71 s on 16 vCPUs (AMD EPYC)."]}}